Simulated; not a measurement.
{"formula": "Y3TaO7", "space_group": "C222_1", "property": "barrier to an ion's migration", "of": {"ion": "Y", "charge": 3, "mechanism": "vacancy", "path": "the easiest"}, "method": {"name": "HSE06 in a supercell, on paths from nudged elastic bands in the learned potential PET-MAD", "program": "The DFT code, with UPET 0.3.1 and ASE 3.30 for the paths", "known_error": "In our tests on 21 barriers of charged defects in insulators, nearly all of them vacancies, HSE06 missed the measured one by 0.16 eV on average and was too low in 17, where r²SCAN missed by 0.13 eV; none of those had a charge of over 2, for which supercells err more."}, "notes": ["The barrier is the least energy, above the lowest form of one isolated vacancy, at which the hops that were found join into an endless path. The energy to make the vacancy, its binding to other defects, and zero-point motion are left out.", "The supercell has 88 atoms and repeats every 10.6 Å, with the crystal's lattice held. The vacancy is made by removing Y³⁺, against a uniform background charge, so no polaron goes with it. A real vacancy may take a lower charge than that. The lattice is r²SCAN's, and HSE06's own could give another barrier. The potential has no notion of charge, so its own energies may be those of another charge.", "The potential's own values come from structures that the learned potential PET-MAD relaxed and DFT didn't. The potential was trained on r²SCAN, and has no notion of charge.", "HSE06 samples the supercell's whole zone with one special k-point.", "The limiting hop is that of DFT's path, and needn't be the one that sets the potential's own barrier.", "Within one search, any second potential only recalculates the energies, with no atom moved, and its figures aren't given here.", "An element's sites are numbered in the order in which the structure lists them.", "Fixed settings of the search for hops, unless a run says otherwise: BFGS relaxes the defect's forms to 0.015 eV/Å or for 150 steps, whichever comes first. A band starts with 5 to 9 images between its ends, and has springs of 1 eV/Å² and the improved tangent. FIRE moves it to 0.3 eV/Å or for 25 steps, and then, with its top image climbing and looser limits for the others, to 0.04 eV/Å or for 80 steps. A band that passes a resting place is split there. A top image that hasn't settled is then moved on its own, by BFGS. A hop is given up if its ends relax to other places, if over 0.12 eV/Å is left on its top image, or if an atom jumps over 2.2 Å between images. In a larger cell BFGS relaxes each form and saddle to 0.01 eV/Å or for 110 steps, with a saddle kept from moving along its band. Any band still running 120 minutes into the search is stopped, and so is any relaxation at 180 minutes.", "Fixed settings of DFT's correction of a hop: it takes up to 10 quasi-Newton steps, which start from the potential's force constants and move no atom over 0.2 Å. They end once the next is predicted to change the energy by under 0.02 eV, or 0.06 after the last that is allowed, and that change is added. A saddle whose first forces reach 0.15 eV/Å (rms) is also tested by a step off it, if any step is left. HSE06 takes its own such steps after the semilocal functional's, from that one's geometry and force constants wherever it has settled the cell.", "The values leave out spin–orbit coupling.", "The remaining notes are on the crystal's structure and ground state.", "In a wide-gap oxide of Ti, V, Nb, Ta, Mo or W, the gap in r²SCAN is typically 0 to 15% below the measured edge of absorption, by our tests."], "caution": "Some of these results are doubtful; see the notes after them.", "values": {"barrier_eV": 2.38, "path_crosses_the_crystal": "along c", "hops_calculated_in_DFT": [{"between": "Y1 and Y2", "length_Å": 3.77, "saddle_above_the_lowest_form_eV": 2.11}, {"between": "Y1 and Y2", "length_Å": 3.57, "direction": "along ⟨111⟩", "saddle_above_the_lowest_form_eV": 2.38}, {"between": "Y2 and Y2", "length_Å": 3.74, "saddle_above_the_lowest_form_eV": 2.51}, {"between": "Y2 and Y2", "length_Å": 4.01, "direction": "along a", "saddle_above_the_lowest_form_eV": 2.61}], "neighbours_of_the_moving_ion": {"at_the_limiting_saddle": "4 O at 2.07 to 2.24 Å, 2 more O at 2.86 to 3.00 Å and 2 Y at 3.09 to 3.61 Å", "nearest_other_atom_there": "Ta at 3.25 Å", "nearest_O_there_had_they_not_moved": "1.38 to 2.92 Å", "nearest_O_when_it_is_on_its_lattice_site": "7 at 2.20 to 2.46 Å"}, "by_the_learned_potential_alone": {"barrier_without_size_correction_eV": null, "energies_along_the_limiting_hop_without_size_correction_eV": [0.0, 0.21, 1.68, 2.41, 2.31, 2.0, 1.34, 0.55, 0.38], "limiting_hop_bows_by_Å": 0.4}}, "structure": {"cell": {"a": 7.505, "b": 10.491, "c": 7.432}, "sites": [["Y", "4a", -0.0324, 0, 0], ["Y", "8c", 0.2328, 0.2675, 0.2579], ["Ta", "4a", 0.4982, 0, 0], ["O", "4b", 0, 0.1396, 0.25], ["O", "4b", 0, 0.433, 0.25], ["O", "4b", 0, 0.8712, 0.25], ["O", "8c", 0.1804, 0.3717, 0.5425], ["O", "8c", 0.2046, 0.3772, 0.9755]], "relaxed_in": "r²SCAN", "starting_structure": "a measured one from the Crystallography Open Database"}, "ground_state": {"method": "r²SCAN", "program": "dft", "energy_above_hull_meV_per_atom": 0, "magnetic_order": "none"}, "notes_on_the_results": {"notes": ["As the potential relaxes it in this supercell, without DFT, the vacancy is lowest at Y1. It is 0.31 eV higher at Y2.", "The barrier isn't corrected for the strain between the defect and its periodic copies, which is often worth 0.1 eV. The potential's correction, from a cell of 176 atoms (12.9 Å), wasn't applied, since its energies, on structures that it relaxed and DFT didn't, shift there against each other by up to 0.37 eV, which is more than strain would explain, so the cell's size may matter more than usual. By a sum over point charges, the charge's interaction with its copies makes the barrier too high by about 1.2 eV divided by the static permittivity, which wasn't calculated.", "For comparison, r²SCAN by the DFT code puts the limiting saddle 2.43 eV above the same form of the vacancy, in the same supercell, where HSE06 has 2.38.", "On the vacancy as r²SCAN had relaxed it, HSE06 found forces of 0.10 eV/Å (rms), and took 1 step, which moved atoms by up to 0.05 Å. On the saddle as r²SCAN had relaxed it, HSE06 found forces of 0.12 eV/Å (rms), and took 1 step, which moved atoms by up to 0.08 Å.", "HSE06's barrier was sought only for the easiest path. In the semilocal functional, the easiest path takes 2.43 eV, and joining hops into one network in all three directions takes 2.49 eV, by a calculation that rests partly on structures which only the potential relaxed.", "The potential's own barrier has no value, since the vacancy's forms shift against each other by 0.26 eV between supercells of 88 and 176 atoms. Taken as they stand, its energies give 2.30 eV in this supercell.", "The search follows a limited number of forms and hops, and can miss a lower path. Of 10 candidate hops, 8 were followed to a saddle."]}, "run_times": {"this_property": ["HSE06 single point, 11 runs: from 22 s (22 atoms, 3×3×3 k-mesh) to 81 s (87 atoms, 1 k-point, charged cell) on 16 vCPUs (AMD EPYC), summing to 10 min.", "The learned potential PET-MAD, relaxations and nudged elastic bands for a vacancy's hops (87 atoms, at least 8 paths, minima and saddles relaxed again with 175 atoms): 27 min on 16 vCPUs (AMD EPYC).", "The learned potential PET-MAD, finite-difference Hessian to precondition DFT's steps, 5 runs (87 atoms): 82 s to 2.4 min each on 4 vCPUs (AMD EPYC), summing to 9.6 min.", "r²SCAN single point, 12 runs (87 atoms, 1 k-point, charged cell): 14 to 19 s each on 4 vCPUs (AMD EPYC), summing to 3.5 min.", "Together these used 11 vCPU-hours."]}}